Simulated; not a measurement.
{"formula": "Cu2CdSiS4", "space_group": "Pmn2_1", "property": "each d shell's own U and V, and the gap and moments with them", "method": {"name": "linear response for U and V in r²SCAN, starting from the crystal as relaxed in r²SCAN", "program": "dft", "settings": {"element": "Cu"}, "run_in": "r²SCAN+U+V", "as_run": ["Linear response in the DFT code, in r²SCAN, gives this crystal no U. Cu has a full d shell, with every orbital at least 97% filled, and a full shell barely responds to a shift of its levels, so that a U from it would mean nothing."], "in_general": "U, the repulsion within a d shell, and V, that with the ligands' p shells, come from their occupations' response to shifted levels, self-consistently in r²SCAN, on the ground state's structure and magnetic order. A U belongs to its functional and orbitals, here the 2+ ions'. Gaps missed measured ones by 0.4 eV on average in chlorides, bromides and chalcogenides, and 1 in oxides. MnF₂'s is over 3 eV too narrow. The DFT code calculates the states, their responses and each U and V. Our own scripts take means, gaps and orbitals' shares from its outputs, and the middle of any V that it gives only as a range."}, "structure": {"cell": {"a": 7.611, "b": 6.44, "c": 6.239}, "sites": [["Cu", "4b", 0.2484, 0.1752, 0], ["Cd", "2a", 0, 0.3468, 0.4969], ["Si", "2a", 0, 0.6809, 0.9934], ["S", "2a", 0, 0.359, 0.9042], ["S", "2a", 0, 0.7086, 0.3361], ["S", "4b", 0.2238, 0.8405, 0.8653]], "relaxed_in": "r²SCAN", "starting_structure": "a calculated one from the Materials Project"}, "values": {"mean_U_by_linear_response_in_r²SCAN_in_eV": null, "mean_V_to_the_ligands_by_linear_response_in_r²SCAN_in_eV": null, "band_gap_by_r²SCAN+U+V_in_eV": null, "band_gap_by_r²SCAN+U_with_its_own_U_and_no_V_in_eV": null, "largest_moment_of_an_atom_by_r²SCAN+U+V_in_μB": null}, "notes_on_the_results": {"notes": ["Linear response in the DFT code, in r²SCAN, gives this crystal no U. Cu has a full d shell, with every orbital at least 97% filled, and a full shell barely responds to a shift of its levels, so that a U from it would mean nothing."]}, "run_times": {"this_calculation": ["r²SCAN+U+V ground state (16 atoms, 2×2×2 k-mesh): 5 s on 16 vCPUs (Intel Xeon)."]}}